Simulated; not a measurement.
{"formula": "Sr4Te3S", "space_group": "P2/c", "property": "surface energy and band edges", "of": {"face": "(1 0 -1)", "termination": "Sr, with Sr2Te3S at 0.15 Å beneath it as cut"}, "method": {"name": "r²SCAN+rVV10 on a slab, with HSE06 for the band edges that are marked so", "program": "dft", "known_error": "In our tests on ten faces, ionisation energies were on average 0.4 eV off in HSE06 and 0.8 in r²SCAN, and up to 1.1 and 1.7 too low (MgO), and seven faces' affinities 0.3 and 0.4 eV off on average, and up to 0.9 and 1.2; the surface energy is untested."}, "notes": ["The cut breaks 7.1 Sr–Te (3.22 to 3.40 Å) and 2.4 Sr–S (3.11 Å) bonds per nm², for the two new faces together.", "The slab is bare and stoichiometric. A learned potential (PET-OMat) chose its cut and starting positions, from which r²SCAN+rVV10 relaxed it, with its middle held. A reconstruction may have been missed.", "The remaining notes are on the crystal's structure and ground state.", "The gap in r²SCAN+rVV10 is typically 20 to 30% too narrow, by our tests.", "With spin–orbit coupling a gap in r²SCAN+rVV10 is usually too narrow, so it needn't be nearer the real one than the gap without."], "values": {"surface_energy_J_per_m2": 0.44, "ionisation_energy_eV": 4.59, "electron_affinity_eV": 2.52, "ionisation_energy_hse06_eV": 4.79, "electron_affinity_hse06_eV": 2.33, "gap_at_face_eV": 2.07, "tensile_surface_stress_averaged_over_directions_N_per_m": 0.7, "outer_atoms_move_out_from_slab_middle_A": {"Sr": -0.19}}, "structure": {"cell": {"a": 7.985, "b": 9.22, "c": 7.958, "beta": 109.52}, "sites": [["Sr", "4g", 0.2563, 0.1359, 0.0113], ["Sr", "4g", 0.2687, 0.3846, 0.4962], ["Te", "2e", 0, 0.1262, 0.25], ["Te", "2e", 0, 0.6234, 0.25], ["Te", "2f", 0.5, 0.8734, 0.25], ["S", "2f", 0.5, 0.3792, 0.25]], "relaxed_in": "r²SCAN+rVV10", "starting_structure": "a calculated one from the Alexandria database", "slab": {"atoms": 48, "thickness_A": 19.5, "surface_cell": {"a": 9.2, "b": 9.22, "gamma": 90.0}}}, "ground_state": {"method": "r²SCAN+rVV10", "program": "dft", "energy_above_hull_meV_per_atom": 38, "magnetic_order": "none"}, "notes_on_the_results": {"notes": ["The values leave out spin–orbit coupling, which takes the crystal's gap from 2.07 to 1.84 eV, and can move both band edges."]}, "run_times": {"this_property": ["The learned potential PET-OMat, first guess at the structure, which DFT may not use (16 atoms): 8 s on 4 vCPUs (Intel Xeon).", "The learned potential PET-OMat, screening and relaxations of candidate slabs, 3 runs (at most 128 atoms): from 49 s (1 face) to 4.5 min (16 faces) on 16 vCPUs (AMD EPYC), summing to 6.2 min.", "r²SCAN+rVV10 relaxation in a fixed cell, 8 runs (cell with vacuum): from 31 s (32 atoms, 9 k-points, 5 steps) to 1.8 min (96 atoms, 4 k-points, 5 steps) on 16 vCPUs (Intel Xeon), summing to 7.9 min.", "r²SCAN+rVV10 single point, 10 runs (cell with vacuum): from 18 s (32 atoms, 4 k-points) to 3.2 min (96 atoms, 4 k-points) on 16 vCPUs (Intel Xeon), summing to 9.9 min.", "r²SCAN+rVV10 single point, 5 runs: from 23 s (16 atoms, 3×3×3 k-mesh) to 1.7 min (32 atoms, 4 k-points, cell with vacuum) on 4 vCPUs (Intel Xeon), summing to 4.8 min.", "r²SCAN+rVV10 single point with band energies, 4 runs (cell with vacuum): from 83 s (48 atoms, 9 k-points, bands at 20 k-points) to 6.8 min (96 atoms, 4 k-points, bands at 14 k-points) on 16 vCPUs (Intel Xeon), summing to 12 min.", "r²SCAN+rVV10 single point with band energies (16 atoms, 20 k-points, bands at 1 k-point): 24 s on 4 vCPUs (Intel Xeon).", "HSE06 single point with band energies (16 atoms, 20 k-points, bands at 2 k-points): 62 s on 32 vCPUs (Intel Xeon).", "HSE06 single point, 4 runs (cell with vacuum): from 80 s (32 atoms, 4 k-points) to 1.7 min (64 atoms, 1 k-point) on 16 vCPUs (Intel Xeon), summing to 6.0 min.", "Together these used 12 vCPU-hours.", "These runs were for 4 cuts of its faces together."]}}